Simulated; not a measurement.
{"step": "AlCl3I* → AlCl3* + I*", "face": "Al₃Sc(111)", "about": "Part of a network of reactions for the thermal atomic layer deposition of Al3Sc on itself. The slab was cut from the crystal at rev-vdW-DF2's lattice (a = 4.094 Å), and is 7.3 Å thick, with its lowest 50% of atoms held and Al and Sc outermost. In rev-vdW-DF2 it had the lowest surface energy of 9 endings of 5 low-index faces that aren't polar, each in its smallest cell, at chemical potentials midway between those of the film's equilibria with its two neighbouring solids. In rev-vdW-DF2's tests of this slab with Cl, CO and an adatom, a finer k-mesh than the energies' moved an energy of adsorption by up to 0.03 eV (2.3%), a wider cell (where the site was the same) by 0.04 eV (2.8%), and more held layers by 0.11 eV (7.6%), where the percentages are of those energies' mean size.", "method": "Plane-wave PAW DFT in our DFT code. rev-vdW-DF2 made the structures and vibrations, from starts that learned potentials proposed, and r²SCAN+rVV10, optB88-vdW and RPBE are single points on those structures. optB88-vdW is close kin to rev-vdW-DF2, so their agreement shows little, and RPBE has no dispersion, so it binds large fragments too weakly. A star marks what is adsorbed. Each fragment is alone in its cell on a clean face, where a film that grows is crowded and rough. Energies are electronic, with no zero-point energy unless they say so. The slab is Al48Sc16, with its lowest 32 atoms held, in a cell of 1.16 nm² by 25 Å, with a dipole correction. Its k-mesh is 2×2 shifted for structures and 3×3 shifted for energies, which are extrapolated from a Gaussian smearing of 0.2 eV. Each energy had a search for lower electronic states. rev-vdW-DF2's also tested for a magnet, and the other methods have spin only where it found one. Wavenumbers are with the slab held still, so by the reduced mass the stretch of a bond to one of its atoms is too low, by up to about half where that atom is much the lighter. Reactants and products are each at their lowest found, and apart, from runs that aren't among those timed here. For a metal complex that any cycle doses, a whole silane, H2, O2, O3 and N2O, that is only among the forms in which it lands from the gas. Atoms count as bonded within 1.22 times the sum of their covalent radii plus 0.1 Å, and hollows of different stacking aren't told apart.", "search": "The learned potential PET-MAD began 18 scans and 40 guesses with the bonds half made, and refined the lowest, which it also tried at 24 other places. Another learned potential climbed from 32 copies of the lowest tops. DFT tried 3 of the lowest paths, and a lower one may exist. Moves between sites and conformers are taken to be faster than the step. One calculator jumped between all these structures, which is the likely cause of any warning on its trajectory's energy.", "known_errors": ["Against 15 barriers of small molecules on Ru, Rh, Ir and NiAl, derived from measurements (three are those of functionals that match molecular beams, one of them RPBE), the mean absolute error was 0.41 eV (46% of the mean size) in rev-vdW-DF2, 0.50 (55%) in r²SCAN+rVV10, 0.35 (39%) in optB88-vdW and 0.16 (18%) in RPBE. On average rev-vdW-DF2 put the 7 from the gas 0.56 eV (77%) too low, the 5 splittings on the surface 0.29 eV (31%) too low and the 3 recombinations 0.28 eV (22%) too high. In rev-vdW-DF2, 29 differences between them of over 0.2 eV (0.87 on average) were 58% off, and 86% had the right sign. So rev-vdW-DF2 missed our pass mark (0.2 eV and 25%, with differences under 50% off and 85% right in sign). RPBE met it. Trends between faces are barely tested. No measured case had a halogen, a precursor or a large ligand, or was on Mo or a silicide.", "In all 26 whole reactions that were checked against tabulated enthalpies (of metal halides, carbonyls and RuO₄), all four methods put the way from the gaseous precursor to the film too far uphill, by a mean 1.6 to 1.9 eV a molecule (47% to 57% of the mean size). Their spread doesn't show this error, and how it's shared among the steps is unknown.", "A random 162 steps were searched again on PET-MAD alone, about three times as hard and from another seed. In rev-vdW-DF2 its top was over 0.1 eV lower (about 14% of a typical barrier) in 24, and that much higher in 11. Only 10 of the lower ones were converged saddles that lead to the products, and those were at most 0.5 eV lower.", "As a test of the program alone, VASP made r²SCAN+rVV10 single points on the same structures for 1099 steps of smaller fragments without spin. Its barriers differed from our DFT code's by a mean 0.004 eV (0.6% of their mean size), and by at most 0.03."], "outcome": "The top is a saddle that was converged on DFT's forces, with a negative curvature along its mode. DFT relaxations from its two sides gave the structures before and after it. Those could stop at 0.05 eV/Å, so either may be a shelf and no true minimum.", "top_above_the_reactants_eV": {"rev-vdW-DF2": 0.16, "r²SCAN+rVV10": 0.19, "optB88-vdW": 0.2, "RPBE": 0.23, "range": "0.07 eV, 36% of their mean size (0.04 eV without RPBE)"}, "reaction_energy_eV": {"rev-vdW-DF2": -0.68, "r²SCAN+rVV10": -0.7, "optB88-vdW": -0.61, "RPBE": -0.54, "range": "0.16 eV, 25% of their mean size (0.09 eV without RPBE)", "signs": "agree"}, "rates": {"about": "By transition-state theory, at kT/h over the highest in free energy of the top and the two sides, with no tunnelling, diffusion or count of equivalent paths. Where two fragments meet, a constant is per site, and is to be multiplied by both coverages. The adsorbate's atoms vibrate harmonically on a rigid slab, with imaginary modes and those under 50 cm⁻¹ raised to that, which understates the entropy of what is loosely bound.", "°C": [200, 300, 400], "forward": {"rev-vdW-DF2_zero_point_change_to_the_top_eV": -0.01, "rev-vdW-DF2_prefactor_over_the_top_at_300_°C_per_s": "1.6e+12", "log10_rate_constant_per_s": {"rev-vdW-DF2": [10.5, 10.8, 11.0], "r²SCAN+rVV10": [10.3, 10.6, 10.9], "optB88-vdW": [10.1, 10.5, 10.8], "RPBE": [9.9, 10.3, 10.6], "range": [0.6, 0.5, 0.4], "range_without_RPBE": [0.4, 0.3, 0.2]}}, "backward": {"rev-vdW-DF2_zero_point_change_to_the_top_eV": 0.01, "rev-vdW-DF2_prefactor_over_the_top_at_300_°C_per_s": "8.5e+11", "log10_rate_constant_per_s": {"rev-vdW-DF2": [2.9, 4.5, 5.6], "r²SCAN+rVV10": [2.4, 4.0, 5.2], "optB88-vdW": [3.2, 4.7, 5.8], "RPBE": [3.7, 5.1, 6.1], "range": [1.3, 1.1, 0.9], "range_without_RPBE": [0.8, 0.7, 0.6]}}}, "in_rev-vdW-DF2": {"apart": {"AlCl3I*": "Cl to 1 Sc; I to 1 Sc", "AlCl3*": "Al to 2 Al and 1 Sc; Cl to 1 Al and 1 Sc; Cl to 1 Sc", "I*": "I to 2 Al and 1 Sc"}, "along_the_path": {"before": {"eV_against_the_top_on_the_structures_mesh": -0.18, "parting_Al1–I5_Å": 2.68, "bonded": "Cl to 1 Sc; I to 1 Al and 1 Sc"}, "top": {"eV_against_the_top_on_the_structures_mesh": 0.0, "parting_Al1–I5_Å": 2.86, "bonded": "Cl to 1 Sc; I to 2 Al and 1 Sc"}, "after": {"eV_against_the_top_on_the_structures_mesh": -0.79, "parting_Al1–I5_Å": 5.2, "bonded": "Al to 1 Al and 1 Sc; Cl to 1 Sc; I to 2 Al and 1 Sc"}}, "at_the_top": {"bonds_to_the_slab_Å": {"Cl4–Sc(s)": [2.59], "I5–Sc(s)": [2.96], "I5–Al(s)": [3.09, 3.23]}, "own_bonds_Å": {"Al1–Cl2": 2.13, "Al1–Cl3": 2.12, "Al1–Cl4": 2.23, "Al1–I5": 2.86}, "bader_charge_e": -0.86, "bader_charges_e": {"Al1": 2.22, "Cl2": -0.82, "Cl3": -0.79, "Cl4": -0.82, "I5": -0.65}, "work_function_eV": {"clean": 4.43, "with_it": 5.22}, "d_band_centre_of_the_bonded_atoms_when_clean_eV": 1.95, "largest_move_of_a_slab_atom_Å": 0.16, "wavenumbers_cm-1": "69i 20 33 43 45 72 91 107 116 129 158 220 336 428 533", "structure_Å": "Al1 0.00 0.00 3.16; Cl2 2.03 0.65 3.28; Cl3 -0.96 -0.60 4.95; Cl4 -1.23 1.76 2.55; I5 0.37 -2.74 2.43; Sc(s) -1.14 1.63 -0.03; Sc(s) 1.73 -3.36 -0.13; Al(s) -1.23 -3.47 -0.11; Al(s) 0.34 -0.77 -0.13"}}, "run_times": ["a search for a fragment's poses with the learned potential PET-MAD (69 atoms): 538 s on 16 vCPUs (AMD EPYC).", "a search for a step's saddles with the learned potential PET-MAD (69 atoms): 1,684 s on 16 vCPUs (AMD EPYC).", "rev-vdW-DF2 search for a saddle and its ends in our DFT code, with the learned potential PET-MAD choosing the steps, 2 runs (69 atoms): 352 to 411 s each on 16 vCPUs (AMD EPYC).", "rev-vdW-DF2 relaxation of a slab in our DFT code (64 atoms): 17 s on 16 vCPUs (AMD EPYC).", "rev-vdW-DF2 single point on a slab in our DFT code, with a search for lower electronic states, 3 runs (64 to 69 atoms): 14 to 187 s each on 16 vCPUs (AMD EPYC).", "r²SCAN+rVV10 single point on a slab in our DFT code, with a search for lower electronic states, 2 runs (64 to 69 atoms): 59 to 144 s each on 16 vCPUs (AMD EPYC).", "optB88-vdW single point on a slab in our DFT code, with a search for lower electronic states, 2 runs (64 to 69 atoms): 23 to 41 s each on 16 vCPUs (AMD EPYC).", "RPBE single point on a slab in our DFT code, with a search for lower electronic states, 2 runs (64 to 69 atoms): 12 to 31 s each on 16 vCPUs (AMD EPYC).", "searches for saddles and their ends with a learned potential, and not DFT (69 atoms): 12 s on one shared H100.", "rev-vdW-DF2 force constants of an adsorbate by finite differences in our DFT code (69 atoms): 325 s on 16 vCPUs (AMD EPYC)."]}